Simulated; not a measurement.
{"formula": "AuIn2S", "space_group": "R-3m", "property": "optical response and colour of a metal", "method": {"name": "r²SCAN", "program": "dft", "known_error": "In our tests on 21 metals, its reflectance near 633 nm missed the measured one by 4 percentage points in the median, but by 19 to 28 in copper, TiN and AuAl₂, and in an earlier test by 38 in VN."}, "notes": ["The spectrum is that of independent particles, without local fields or spin–orbit coupling. The free electrons' damping isn't calculated, but taken as 0.1 eV. The transitions between bands are smeared by 0.1 eV, and their lifetimes, which would smooth peaks and dips, are left out.", "A reflectance is a flat surface's at normal incidence, and the colour is that of its mirror reflection in daylight. They and ε are means over polarisations. The film is free-standing and has that mean ε, and the sunlight is AM1.5G. The sphere is far smaller than the wavelength, and a value for a range is a mean over photon energy.", "r²SCAN puts the filled d bands of Au too high, so any transitions from them begin too low, in a true metal by some tenths of an eV.", "The lowest plasmon is taken as the first energy at which ε₁ rises through zero with an ε₂ under 2, or under 5 if that zero is sharp. The strongest peak of energy loss can lie far higher. Over 8 eV ε₁ often grazes zero, so the plasmon can be many eV wide, and another zero could have counted. Its energy hasn't been tested against measurement."], "values": {"unscreened_plasma_energy_of_free_electrons_eV": 5.3, "least_unscreened_plasma_energy_over_polarisations_eV": 5.17, "polarisation_of_plasmon_and_onset": "none, as they are those of the mean ε", "lowest_plasmon_eV": 12.36, "interband_onset_eV": null, "reflectance_percent": {"450 nm": 55, "550 nm": 59, "633 nm": 63, "650 nm": 64}, "permittivity_at_633_nm": {"ε1": -8.3, "ε2": 19}, "interband_ε2": {"0.5 eV": 42, "0.75 eV": 32, "1 eV": 30, "1.25 eV": 29, "1.5 eV": 29, "2 eV": 18, "3 eV": 11, "5 eV": 5.2}, "plasmonic_quality_−ε1/ε2_at_633_nm": 0.44, "colour_CIELAB": {"L*": 82, "a*": 0, "b*": 4, "C*": 4}, "sunlight_absorbed_by_an_opaque_piece_percent": 37, "daylight_through_a_10_nm_film_percent": 25, "width_of_hyperbolic_range_eV": 0.0, "absorption_of_a_small_sphere_in_water_um2_per_um3": {"400 to 700 nm": 18, "700 to 1350 nm": 4.8}, "mean_interband_ε2_from_800_to_2500_nm": 31}, "structure": {"cell": {"a": 3.756, "c": 21.487}, "sites": [["Au", "3a", 0, 0, 0], ["In", "6c", 0, 0, 0.2491], ["S", "3b", 0, 0, 0.5]], "relaxed_in": "r²SCAN", "starting_structure": "a calculated one from the Alexandria database"}, "ground_state": {"method": "r²SCAN", "program": "dft", "energy_above_hull_meV_per_atom": 63, "magnetic_order": "none"}, "notes_on_the_results": {"notes": ["The free electrons' plasma energy is 5.30 eV (5.4 across c and 5.2 along c). With the transitions between bands, the lowest plasmon lies at 12.36 eV, where the mean ε₁ rises through zero and ε₂, with the free electrons' part, is 0.92.", "The mean ε₂ of the transitions between bands is already over 1 at 0.3 eV, the lowest energy that is looked at, so no onset is given. A clear window, in which it stays under 1 just above the plasmon, is looked for only where the plasmon lies under 5 eV.", "The absorption of a small sphere of it in water has no strong, clear peak between 0.5 and 5 eV, but rises to 97 μm² per μm³ by 5 eV. The sphere's plasmon needs ε₁ near −3.5 and a small ε₂."]}, "run_times": {"this_property": ["r²SCAN single point with independent-particle optics (4 atoms, 722 k-points, 361-point k-mesh for the optics, 53 bands, k·p interpolation between the k-points): 36 s on 4 vCPUs (AMD EPYC)."]}}